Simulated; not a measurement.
{"formula": "BaAuIn2Ga", "space_group": "Imm2", "property": "relaxed structure and formation energy", "method": {"name": "r²SCAN", "program": "our DFT code", "known_error": "On alloys and other crystals with few anions or none in our tests, it missed measured formation enthalpies by 0.05 eV per atom and volumes by 1.5% on average. Its competing phases and elements may have used any of our builds. Put on one zero, their energies agreed within 0.13 meV per atom in nine of ten, but about one magnetic run in fifty ended in another state."}, "notes": ["A learned potential took the relaxation's first steps, and DFT finished it. No distortion of lower symmetry was looked for, except any that an order of spins or orbitals brings, so the crystal may be unstable against one.", "The values with spin–orbit coupling rest on a further run, with no atom moved. All the others leave it out. In our tests on six compounds, our DFT code and VASP differed by 0.01 eV per atom on average in the coupling's effect on the formation energy.", "The hull is built from a list of measured and predicted phases of these elements, in the same method. Most of those were relaxed by a learned potential and then loosely by DFT, which in a few left the potential's cell as it was.", "In our tests the cohesive energies of 22 transition metals missed by 0.4 eV per atom on average, and a compound carries its elements' errors in proportion.", "The states at the Fermi level are averaged over about 0.1 eV.", "A label such as In1 counts that element's sites, in the structure's order.", "The formation energy is relative to bcc Ba, fcc Au, tetragonal In and α-Ga."], "values": {"formation_energy_eV_per_atom": -0.567, "energy_above_hull_meV_per_atom": 54, "cohesive_energy_eV_per_atom": 3.19, "band_gap_eV": 0.0, "states_at_fermi_level_per_eV_per_atom": 0.4, "unenhanced_sommerfeld_coefficient_mJ_per_K2_per_mol_of_atoms": 0.95, "density_g_per_cm3": 7.99, "volume_Å3_per_atom": 26.35, "magnetic_order": "none", "formation_energy_with_spin_orbit_eV_per_atom": -0.578, "band_gap_with_spin_orbit_eV": 0.0, "states_at_fermi_level_with_spin_orbit_per_eV_per_atom": 0.41, "dimensions_of_bonding": 3, "is_polar": true, "nearest_neighbours_Å": {"Au–Ga": 2.71, "Au–In": 2.76, "Ba–In": 3.6}, "neighbours": {"Ba": "8 In (4 at 3.60, 2 at 3.71 and 2 at 3.83 Å), 4 Au at 3.65 Å and 4 Ga (2 at 3.67 and 2 at 3.88 Å)", "Au": "2 Ga at 2.71 Å, 3 In (2 at 2.76 and 1 at 2.77 Å) and 4 Ba at 3.65 Å", "In1": "1 Au at 2.77 Å, 2 In at 2.91 Å, 2 Ga at 2.96 Å and 4 Ba at 3.60 Å", "In2": "2 Au at 2.76 Å, 2 In at 2.91 Å, 4 Ga at 3.35 Å and 4 Ba (2 at 3.71 and 2 at 3.83 Å) [distorted cuboctahedron]", "Ga": "2 Au at 2.71 Å, 6 In (2 at 2.96 and 4 at 3.35 Å) and 4 Ba (2 at 3.67 and 2 at 3.88 Å) [distorted cuboctahedron]"}, "lowest_mixture_of_other_formulas": [{"formula": "BaAuIn3", "space_group": "I4mm", "share_of_atoms": 0.667, "formation_energy_eV_per_atom": -0.616, "structure_is_by_analogy": true}, {"formula": "BaAuGa3", "space_group": "Cmcm", "share_of_atoms": 0.333, "formation_energy_eV_per_atom": -0.594, "structure_is_by_analogy": true}], "energy_above_that_mixture_meV_per_atom": 42}, "structure": {"cell": {"a": 4.723, "b": 4.753, "c": 11.739}, "sites": [["Ba", "2a", 0, 0, 0], ["Au", "2a", 0, 0, 0.3756], ["In", "2a", 0, 0, 0.6117], ["In", "2b", 0, 0.5, 0.256], ["Ga", "2b", 0, 0.5, 0.7618]], "relaxed_in": "r²SCAN", "before_relaxation": {"source": "a calculated one from the Alexandria database", "space_group": "Imm2", "cell": {"a": 4.805, "b": 4.841, "c": 11.711}, "sites": [["Ba", "2a", 0, 0, 0], ["Au", "2a", 0, 0, 0.3726], ["In", "2a", 0, 0, 0.6096], ["In", "2b", 0, 0.5, 0.2543], ["Ga", "2b", 0, 0.5, 0.7604]]}}, "notes_on_the_results": {"notes": ["The crystal lies 54 meV per atom above another structure of this formula, one built by analogy with a form of BaAuIn₂Sn, in space group I4mm. That structure has a formation energy of −0.621 eV per atom and 25.8 Å³ per atom, and is listed with 5 atoms in its primitive cell. On its own mesh of k-points, that structure's gap is zero in r²SCAN.", "No moments survive from a start with parallel spins."]}, "run_times": {"relaxation_and_ground_state": ["The learned potential PET-MAD, first guess at the structure, which DFT may not use (5 atoms): 10 s on 4 vCPUs (AMD EPYC).", "Our DFT code, r²SCAN single point, 4 runs (5 atoms): from 13 s (243 k-points, light settings) to 37 s (864 k-points) on 4 vCPUs (Intel Xeon), summing to 88 s.", "Our DFT code, r²SCAN relaxation (5 atoms, 288 k-points, 5 steps): 38 s on 4 vCPUs (Intel Xeon).", "Our DFT code, r²SCAN relaxation (5 atoms, 864 k-points, 6 steps): 30 s on 16 vCPUs (Intel Xeon).", "Our DFT code, r²SCAN single point with band energies (5 atoms, 320 k-points, bands at 258 k-points): 97 s on 4 vCPUs (Intel Xeon).", "Our DFT code, r²SCAN single point with density of states (5 atoms, 147 k-points, 1,176-point k-mesh for the density of states): 53 s on 4 vCPUs (Intel Xeon).", "Our DFT code, r²SCAN+SOC single point with density of states (5 atoms, 147 k-points, 1,176-point k-mesh for the density of states): 24 s on 16 vCPUs (Intel Xeon).", "Together these used 33 vCPU-minutes."]}}